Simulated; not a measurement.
{"formula": "Sc3GeC", "space_group": "Pm-3m", "property": "relaxed structure and formation energy", "method": {"name": "r²SCAN", "program": "dft", "known_error": "On alloys and other crystals with few anions or none in our tests, it missed measured formation enthalpies by 0.05 eV per atom and volumes by 1.5% on average. Its competing phases and elements may have used one too. Put on one zero, their energies agreed within 0.13 meV per atom in nine of ten, but about one magnetic run in fifty ended in another state."}, "notes": ["A learned potential took the relaxation's first steps, and DFT finished it. No distortion of lower symmetry was looked for, except any that an order of spins or orbitals brings, so the crystal may be unstable against one.", "The hull is built from a list of measured and predicted phases of these elements, in the same method. Most of those were relaxed by a learned potential and then loosely by DFT, which in a few left the potential's cell as it was.", "In our tests the cohesive energies of 22 transition metals missed by 0.4 eV per atom on average, and a compound carries its elements' errors in proportion.", "The states at the Fermi level are averaged over about 0.1 eV.", "Our list of phases has no other structure of this formula, so none was compared."], "values": {"formation_energy_eV_per_atom": -0.851, "energy_above_hull_meV_per_atom": 0, "cohesive_energy_eV_per_atom": 5.57, "band_gap_eV": 0.0, "states_at_fermi_level_per_eV_per_atom": 0.47, "unenhanced_sommerfeld_coefficient_mJ_per_K2_per_mol_of_atoms": 1.1, "density_g_per_cm3": 4.18, "volume_Å3_per_atom": 17.43, "magnetic_order": "none", "dimensions_of_bonding": 3, "is_polar": false, "nearest_neighbours_Å": {"Sc–C": 2.22, "Sc–Ge": 3.13}, "neighbours": {"Sc": "2 C at 2.22 Å (180° apart), 8 Sc at 3.13 Å and 4 Ge at 3.13 Å", "Ge": "12 Sc at 3.13 Å [cuboctahedron]", "C": "6 Sc at 2.22 Å [CSc₆ octahedron]"}, "lowest_mixture_of_other_formulas": [{"formula": "Sc10Ge6C", "space_group": "P-31m", "share_of_atoms": 0.567, "formation_energy_eV_per_atom": -0.94, "structure_is_by_analogy": true}, {"formula": "Sc4C3", "space_group": "I-43d", "share_of_atoms": 0.233, "formation_energy_eV_per_atom": -0.641, "structure_is_from": "the Materials Project"}, {"formula": "Sc2C", "space_group": "R-3m", "share_of_atoms": 0.2, "formation_energy_eV_per_atom": -0.579, "structure_is_by_analogy": true}], "energy_above_that_mixture_meV_per_atom": -53}, "structure": {"cell": {"a": 4.433}, "sites": [["Sc", "3c", 0, 0.5, 0.5], ["Ge", "1a", 0, 0, 0], ["C", "1b", 0.5, 0.5, 0.5]], "relaxed_in": "r²SCAN", "before_relaxation": {"source": "a calculated one, made by putting other elements into a structure from the Materials Project or the Crystallography Open Database and relaxing it with the learned potential PET-OMat", "space_group": "Pm-3m", "cell": {"a": 4.449}, "sites": [["Sc", "3c", 0, 0.5, 0.5], ["Ge", "1a", 0, 0, 0], ["C", "1b", 0.5, 0.5, 0.5]]}}, "notes_on_the_results": {"notes": ["The formation energy is relative to hcp Sc (ferromagnetic in r²SCAN, unlike the real metal; the moments lower it by about 40 meV per atom), diamond Ge and graphite.", "The relaxed crystal is itself among the listed phases, one built by analogy with a form of Sc₃SnC.", "No lower state came from starting with parallel spins."]}, "run_times": {"relaxation_and_ground_state": ["The learned potential PET-MAD, first guess at the structure, which DFT may not use (5 atoms): 11 s on 4 vCPUs (Intel Xeon).", "r²SCAN single point, 5 runs (5 atoms): from 6 s (500 k-points, light settings) to 10 s (11×11×11 k-mesh) on 4 vCPUs (AMD EPYC), summing to 43 s.", "r²SCAN relaxation (5 atoms, 500 k-points, 4 steps): 10 s on 4 vCPUs (AMD EPYC).", "r²SCAN single point with band energies (5 atoms, 500 k-points, bands at 118 k-points): 10 s on 4 vCPUs (AMD EPYC).", "Together these used 4.9 vCPU-minutes."]}}